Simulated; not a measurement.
{"formula": "ZnAl2O4", "space_group": "Fd-3m", "property": "the optical frequencies, with the atoms that move in each", "method": {"name": "lattice dynamics at Γ, starting from the crystal as relaxed in r²SCAN0", "program": "our DFT code", "run_in": "r²SCAN0", "as_run": ["Our DFT code calculated the vibrations at Γ by perturbation theory in r²SCAN0, for the relaxed crystal."], "in_general": "The harmonic frequencies at the zone centre of the primitive cell are calculated in the ground state's own method and magnetic order, for a metal or an insulator. They leave out the longitudinal shift, anharmonicity and the rest of the zone, so they can't show that a crystal is stable. Against 15 or more crystals' measurements, r²SCAN's and HSE06's highest frequency was typically 2 or 3% off, more if soft. Our DFT code gives the force constants, or VASP the forces on displaced atoms, from which our own scripts take them. The scripts impose the crystal's symmetry and the acoustic sum rule, and find the modes."}, "notes": ["Our DFT code calculated the vibrations at Γ by perturbation theory in r²SCAN0, for the relaxed crystal."], "structure": {"origin_choice": 2, "cell": {"a": 8.029}, "sites": [["Zn", "8a", 0.125, 0.125, 0.125], ["Al", "16d", 0.5, 0.5, 0.5], ["O", "32e", 0.2642, 0.2642, 0.2642]], "relaxed_in": "r²SCAN0", "starting_structure": "a measured one from the Crystallography Open Database"}, "values": {"lowest_optical_vibration_at_Γ_in_cm⁻¹": 201, "highest_vibration_at_Γ_without_the_longitudinal_shift_in_cm⁻¹": 811}, "notes_on_the_results": {"notes": ["Optical vibrations at Γ in cm⁻¹, each with the element that has the largest share of its kinetic energy: 201 (×3, 94% Zn), 228 (×3, 56% Zn), 267 (×3, 79% Al), 371 (×3, 100% O), 410 (×2, 100% Al), 435 (×2, 100% O), 485 (×3, 79% O), 496 (×3, 62% Al), 526 (×3, 95% O), 566 (×3, 50% O), 625 (×2, 100% O), 679 (×3, 59% O), 685 (×3, 99% O), 688 (100% Al), 798 (100% O), 811 (100% O). In a polar crystal these are the transverse frequencies.", "Each element's frequency in cm⁻¹, if one of its atoms moved in every primitive cell, all in step, with the other atoms held, as a root mean square over sites and directions: Zn 236, Al 467 and O 549. The root mean square of all the frequencies at Γ, with the three acoustic ones as zero, is 493 cm⁻¹."]}, "run_times": {"this_calculation": ["Our DFT code, r²SCAN0 DFPT Γ-point phonons with their ground state (14 atoms, 4×4×4 k-mesh): 2.1 min on 16 vCPUs (AMD EPYC)."]}}